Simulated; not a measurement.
{"formula": "BaFe2Se4", "space_group": "I4/m", "property": "Raman spectrum", "method": {"name": "harmonic modes at Γ, from force constants by displacements in r²SCAN, and Raman tensors by perturbation theory in PBEsol, with Placzek's formula for a powder's areas at 532 nm and 300 K, off resonance", "program": "The DFT code, with our own scripts for the modes, their symmetries and their areas", "known_error": "In our tests on 11 magnets with a gap, ten of them with a U, half of 62 measured Raman lines were met within 1.2%, and nine in ten within 3.8%."}, "notes": ["Strongest means of largest area. Widths aren't calculated, and a narrow line may stand taller.", "At third order the DFT code takes a magnet only in a GGA without a U, whose gap is usually far too narrow, and the response may then be several times too large. So the lines' areas, the permittivity and any longitudinal frequency are unsettled, and nothing that rests on them counts as a value.", "Only a few kinds of bond are examined in naming a mode's motion, so it may also stretch others.", "Scattering by magnons is left out.", "The remaining notes are on the crystal's structure and ground state.", "A real form can lie above another if it is made at high pressure or temperature. DFT can also misrank two forms, as r²SCAN puts rutile above anatase, and hcp Co above bcc.", "r²SCAN can choose the wrong magnetic order, or give one to a crystal that really has none."], "caution": "Some of these results are doubtful; see the notes after them.", "structure": {"cell": {"a": 8.091, "c": 5.58}, "sites": [["Ba", "2a", 0, 0, 0], ["Fe", "4d", 0, 0.5, 0.25], ["Se", "8h", 0.1987, 0.3761, 0]], "relaxed_in": "r²SCAN", "starting_structure": "a calculated one from the Materials Project"}, "values": {"lines_allowed_by_symmetry": 7, "strongest_line_cm-1": null, "strongest_line_percent_of_area": null, "strongest_line_efficiency_1e-9_per_cm_per_sr": null, "total_efficiency_1e-9_per_cm_per_sr": null, "lines": [{"frequency_cm-1": 76, "symmetry": "Ag", "area_percent_of_strongest": null, "kinetic_energy_and_motion": "Se 100%"}, {"frequency_cm-1": 95, "symmetry": "Eg", "area_percent_of_strongest": null, "kinetic_energy_and_motion": "Se 68%, Fe 32%"}, {"frequency_cm-1": 108, "symmetry": "Bg", "area_percent_of_strongest": null, "kinetic_energy_and_motion": "Se 100%"}, {"frequency_cm-1": 157, "symmetry": "Bg", "area_percent_of_strongest": null, "kinetic_energy_and_motion": "Se 78%, Fe 22%"}, {"frequency_cm-1": 217, "symmetry": "Ag", "area_percent_of_strongest": null, "kinetic_energy_and_motion": "Se 100%; stretches Fe–Se"}, {"frequency_cm-1": 233, "symmetry": "Eg", "area_percent_of_strongest": null, "kinetic_energy_and_motion": "Fe 68%, Se 32%; stretches Fe–Se"}, {"frequency_cm-1": 310, "symmetry": "Bg", "area_percent_of_strongest": null, "kinetic_energy_and_motion": "Fe 78%, Se 22%; stretches Fe–Se"}], "optical_modes_by_where_symmetry_allows_them": {"Raman": "2Ag + 3Bg + 2Eg", "infrared": "2Au + 3Eu", "neither Raman nor infrared": "Bu"}, "mean_electronic_permittivity_in_PBEsol": null}, "ground_state": {"method": "r²SCAN", "program": "dft", "energy_above_hull_meV_per_atom": 14, "magnetic_order": "antiferromagnetic"}, "notes_on_the_results": {"notes": ["By the unsettled areas, the line of largest area, at 95 cm⁻¹ and of symmetry Eg, has an efficiency of 32810 × 10⁻⁹ per cm and steradian, and 57% of the area of all the lines. Together, they have 57247 × 10⁻⁹ per cm and steradian.", "With a least direct gap of only 0.65 eV in PBEsol, the Raman strengths are rough, and in our test a gap of 1.2 eV gave ZnO the wrong strongest line. They grow fast as a gap narrows, so any error in the gap shows in them, and a laser of 2.33 eV that is near the real gap, or above it, gives other strengths, by resonance.", "The lowest frequency is too near zero to tell whether the crystal would distort, since for such a vibration a real one under 26 cm⁻¹ can't be told from an imaginary one.", "An imaginary mode, Au at 26i cm⁻¹, isn't Raman-active, and so isn't among the lines.", "Its harmonic spectrum, by frozen waves, has a mode of 26i cm⁻¹ at Γ, so the crystal may distort at 0 K, and all of this is for the undistorted structure.", "The remaining notes are on the crystal's structure and ground state.", "The crystal lies 14 meV per atom above another structure of this formula, one from our own calculations in space group Cccm.", "Without a U, the gap in r²SCAN of a compound with moments on an open d shell can be several times too narrow."]}, "run_times": {"this_property": ["r²SCAN finite-difference Γ-point phonons with their ground state, 2 runs (7 atoms, spin-polarised): 1.9 min (160 k-points) and 5.7 min (500 k-points) on 16 vCPUs (AMD EPYC).", "PBEsol single point, 3 runs (7 atoms, spin-polarised): from 7 s (45 k-points) to 18 s (256 k-points) on 4 vCPUs (Intel Xeon), summing to 36 s.", "PBEsol DFPT Raman tensors and χ⁽²⁾ with their ground state (7 atoms, 4×4×4 k-mesh, 8×8×8 k-mesh for the field's response in a reduced basis, spin-polarised): 22 min on 16 vCPUs (AMD EPYC).", "PBEsol single point with band energies (7 atoms, 256 k-points, bands at 107 k-points, spin-polarised): 10 s on 16 vCPUs (AMD EPYC).", "PBEsol single point with band energies, 2 runs (7 atoms, 256 k-points, bands at 51 k-points, spin-polarised): 33 to 36 s each on 4 vCPUs (Intel Xeon).", "Together these used 8.2 vCPU-hours."]}}